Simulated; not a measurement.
{"material": "amorphous Ge₄₀S₃₄Se₂₆", "nominal_atomic_percent": {"Ge": 40.0, "S": 34.0, "Se": 26.0}, "how_its_cells_were_made": "A learned potential (a NEP) cooled 6 melts of about 100 atoms (starting temperature 1200 K) at 0.7 K/ps, under 0.3 GPa, and another, PET-MAD, annealed them. VASP, in r²SCAN+rVV10 without spin, then relaxed each glass's atoms and volume at 0 K. The melts were cooled under a load, which was chosen to bring six trial glasses near their measured densities. So fast a quench leaves more disorder than a real glass has, and the composition may really crystallise or unmix.", "cell": "Number 6 of 6. One cell's values scatter about the glass's.", "atoms_in_the_cell": {"Ge": 40, "S": 34, "Se": 26}, "structure": {"method": "A learned potential's quench, last relaxed in r²SCAN+rVV10 by our DFT code.", "cubic_cell_side_angstrom": 13.987, "positions_angstrom": {"Ge": [[11.59, 7.48, 10.92], [9.29, 3.29, 6.85], [13.71, 8.91, 13.15], [10.98, 11.88, 7.2], [9.21, 1.81, 10.38], [1.36, 6.8, 5.23], [11.95, 2.07, 12.31], [1.38, 2.25, 8.93], [10.56, 10.01, 0.22], [1.73, 0.92, 11.75], [4.14, 7.18, 3.14], [9.59, 7.65, 3.77], [8.68, 12.64, 12.25], [10.91, 11.6, 3.73], [3.75, 11.87, 10.82], [5.56, 10.55, 12.02], [4.61, 11.41, 3.01], [2.11, 0.88, 7.01], [3.36, 3.02, 4.29], [6.89, 6.53, 7.96], [1.26, 4.12, 3.22], [8.56, 4.63, 1.83], [4.47, 13.57, 8.92], [3.53, 4.57, 8.01], [1.29, 6.07, 1.56], [10.91, 0.77, 5.41], [5.97, 12.76, 0.73], [6.35, 5.93, 4.6], [2.88, 8.49, 11.94], [5.55, 9.69, 8.31], [5.15, 4.16, 1.14], [11.14, 6.7, 0.8], [7.87, 1.46, 13.85], [0.69, 7.46, 9.59], [7.93, 13.46, 8.0], [12.6, 9.16, 5.97], [9.53, 8.6, 7.99], [2.15, 13.79, 3.6], [7.03, 7.48, 11.07], [0.33, 1.19, 0.96]], "S": [[5.79, 0.6, 13.46], [9.64, 11.23, 5.55], [5.33, 6.99, 9.47], [2.99, 11.9, 4.46], [12.18, 13.69, 6.88], [0.89, 0.85, 5.15], [2.91, 9.85, 10.13], [10.37, 11.03, 12.29], [8.78, 5.23, 3.99], [12.72, 10.06, 0.76], [1.77, 7.79, 3.21], [3.16, 1.92, 10.35], [4.96, 8.51, 12.79], [1.79, 2.2, 13.58], [7.29, 0.96, 9.53], [13.66, 2.66, 2.51], [1.81, 9.28, 13.77], [3.92, 11.91, 0.94], [1.21, 4.33, 8.3], [0.78, 13.2, 1.95], [9.1, 13.69, 0.31], [2.52, 12.88, 7.85], [2.02, 6.56, 11.43], [6.44, 4.8, 6.72], [12.65, 0.38, 13.74], [12.74, 6.16, 9.55], [10.63, 0.38, 11.31], [9.57, 8.0, 13.9], [0.63, 8.44, 6.54], [11.71, 7.23, 2.83], [12.41, 10.33, 7.87], [10.49, 4.57, 0.71], [7.09, 11.09, 13.63], [5.36, 3.98, 3.63]], "Se": [[8.54, 0.78, 6.05], [13.02, 10.59, 4.13], [5.43, 9.28, 3.43], [4.1, 2.19, 6.53], [10.63, 2.92, 8.91], [11.09, 13.89, 3.23], [11.3, 3.02, 5.32], [3.47, 6.28, 6.14], [7.3, 8.53, 6.68], [9.54, 12.07, 9.01], [6.88, 5.94, 0.89], [2.02, 12.64, 12.3], [13.75, 1.16, 10.36], [13.89, 4.99, 4.99], [7.17, 9.98, 10.26], [8.26, 3.11, 12.17], [12.95, 6.6, 13.19], [3.76, 1.25, 2.72], [6.57, 12.82, 3.0], [3.63, 6.21, 0.79], [7.91, 2.38, 2.06], [13.36, 9.45, 10.91], [8.88, 6.44, 9.25], [6.05, 12.17, 7.32], [10.9, 7.44, 6.06], [9.39, 10.68, 2.16]]}}, "density": {"method": "The volume that VASP's r²SCAN+rVV10 gave after the learned potential's quench.", "known_error": "It was about 4% under the measured density in 32 chalcogenide glasses and films.", "g_per_cm3": 3.67}, "thermal_conductivity": {"method": "Calculated by the harmonic theory of Allen and Feldman, in r²SCAN+rVV10 without spin, by our plane-wave PAW DFT code. That relaxed the cell's atoms again at its volume, to 0.003 eV/Å, and found its force constants by perturbation theory, at 300 eV and Γ. They were interpolated to 4×4×4 wavevectors, with the long-ranged forces of the Born charges. A mode's diffusivity sums its couplings to the others by the heat flux, and we gave that sum's delta function a Gaussian's standard deviation of 0.51 meV, which is four spacings of the lower half of the modes. The modes have Bose–Einstein statistics, and the structure is frozen at every temperature. Anharmonicity, the long free paths of sound waves, any electrons' heat and a film's interfaces are left out.", "known_error": "It usually reads low, and it failed its check on changes. For about 35 chalcogenide glasses and films at room temperature, it gave a median of about 0.75 of the measured value, and 0.6 to 1.15 for eight in ten. Most bulk selenides read about 0.7, as did Ge₂Sb₂Te₅, the best-measured film, while one laboratory's films and two Te-rich glasses mostly read high. It followed the changes among bulk Ge–Ga–Se glasses, but among like tellurides it did worse than assuming none. Other temperatures are unchecked, and many such glasses soften or crystallise below 600 K.", "at_300_k_w_per_m_k": 0.183, "along_x_y_and_z_at_300_k_w_per_m_k": [0.169, 0.179, 0.201], "by_temperature_w_per_m_k": {"100 K": 0.156, "150 K": 0.17, "200 K": 0.177, "250 K": 0.181, "300 K": 0.183, "400 K": 0.186, "500 K": 0.187, "600 K": 0.188}}, "dielectric_response": {"method": "Perturbation theory in r²SCAN+rVV10 by our DFT code, on one shifted k-point, with the ions' part from the harmonic modes at Γ. One soft mode can dominate that part in a cell.", "known_error": "These weren't checked against measurements, and defect levels in a quenched cell's gap can inflate them. In 99 chalcogenide cells the electronic constant was a median 6% above that of a method in VASP, and the static one 9%.", "electronic_dielectric_constant": 6.51, "static_dielectric_constant": 12.0, "mean_born_charges_e": {"Ge": 2.31, "S": -1.67, "Se": -1.38}}, "run_times": ["r²SCAN+rVV10 relaxation, perturbation theory with a field and Allen–Feldman sums in our DFT code (100 atoms): 948 s on 16 vCPUs (AMD EPYC)."]}